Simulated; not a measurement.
{"formula": "GaSb", "space_group": "P6_3mc", "property": "doping limits", "method": {"name": "r²SCAN+rVV10 supercells of the charged native defects, at one k-point, corrected for their size, and set against HSE06's band edges", "program": "VASP 6.6.1, with our DFT code for the band edges and the permittivity, and pydefect 0.10.1 for the correction", "known_error": "Where two crystals' limits differed by 0.75 eV or more, the one with the lower value had reached the higher measured carrier density in 26 of 26 p-type pairs, mostly against three oxides, and 36 of 47 n-type ones, and in wide gaps the limits can be too hopeful by 0.7 eV or more."}, "notes": ["A limit is the Fermi level at which the first of these native defects costs nothing, and says nothing of whether a dopant dissolves or is shallow.", "The remaining notes are on the crystal's structure and ground state.", "The ground state's two gaps alone don't show whether spin–orbit coupling has inverted the bands.", "With spin–orbit coupling a gap in r²SCAN+rVV10 is usually too narrow, unless the bands are inverted, so it needn't be nearer the real one than the gap without."], "caution": "The crystal's structure or ground state is in some doubt; see the notes after the results.", "structure": {"cell": {"a": 4.301, "c": 7.094}, "sites": [["Ga", "2b", "1/3", "2/3", 0], ["Sb", "2b", "1/3", "2/3", 0.3737]], "relaxed_in": "r²SCAN+rVV10", "starting_structure": "a calculated one from the Materials Project"}, "values": {"host_band_gap_eV": 0.74, "p_type_limit_above_valence_band_eV": -0.99, "n_type_limit_below_conduction_band_eV": -0.15, "growth_for_these_limits": "the best for each doping"}, "ground_state": {"method": "r²SCAN+rVV10", "program": "our DFT code", "energy_above_hull_meV_per_atom": 12, "magnetic_order": "none"}, "notes_on_the_results": {"notes": ["The limits are from vacancies of Ga and Sb; interstitial Ga and Sb; the antisites Sb on Ga and Ga on Sb. Net charges are in brackets, with any spin. With its electrons paired, each is taken at its usual charges, or, if it has none, at growing charges of both signs, up to one that is too great for it, and beyond 4 only as far as its ions' full charges lead. Unpaired electrons are tried where one of those states has a level for them. A listed state needn't be the defect's stable one anywhere in the gap, and at a high charge may include carriers that the host traps beside it. The supercell has 48 atoms, and its images lie 11.2 Å apart. There, at one mean-value k-point, away from Γ, VASP relaxed 46 defect structures with PBEsol, and then, with r²SCAN+rVV10, each defect's best at each charge that it held. A relaxation stops, often at its first step in the second functional, once it is predicted to gain under 4 meV more in the first or 8 meV in the second, and that gain is counted. One that runs out of steps may have up to 50 meV left. The size correction (after Kumagai and Oba) uses a static permittivity of 14.8 to 15.3 by axis. Across a direct gap of only 0.45 eV that permittivity may be too large, and so the correction too small.", "Aligned by the mean electrostatic potential, HSE06's valence-band top lies 0.13 eV below r²SCAN+rVV10's, and its conduction-band bottom 0.20 eV above r²SCAN+rVV10's, whose gap is 0.41 eV with the supercell's settings. These values leave out spin–orbit coupling, which narrows the ground state's gap by 0.23 eV. The chemical potentials are bounded by the crystal's competing phases, calculated in our DFT code with r²SCAN+rVV10 at 0 K. Any lower form of its own formula is ignored.", "p-type limit: −0.99 eV, counted from the valence-band top into the gap, and so inside the band. Only with the Fermi level there would Sb on Ga (2+) cost nothing. This is in the growth that favours p-type doping most, with chemical potentials, counted from the elements at 0 K, of 0.00 eV for Ga and −0.39 eV for Sb, in equilibrium with elemental Ga.", "In that growth, with the Fermi level at the valence-band top, the formation energies, in the order in which the donors would pin it, are 1.99 eV for Sb on Ga (2+), 1.16 eV for interstitial Ga (+), 3.86 eV for interstitial Sb (3+), 4.11 eV for the Sb vacancy (3+), 3.56 eV for the Sb vacancy (2+, spin 1/2), 3.84 eV for interstitial Sb (2+, spin 1/2), 2.09 eV for Sb on Ga (+, spin 1/2), 2.71 eV for the Sb vacancy (+) and 3.22 eV for interstitial Sb (+). Where a defect costs more at a greater charge, by these energies it never takes that charge with the Fermi level in the gap. Sb on Ga (2+) has 4 Sb at 2.83 Å, where Ga had 4 Sb at 2.64 Å.", "n-type limit: −0.15 eV, counted from the conduction-band bottom into the gap, and so inside the band. Only with the Fermi level there would the Ga vacancy (3−) and Ga on Sb (2−) cost nothing. By HSE06's edges that is too near the edge to tell whether n-type doping is hindered. This is in the growth that favours n-type doping most, with chemical potentials, counted from the elements at 0 K, of −0.30 eV for Ga and −0.09 eV for Sb.", "In that growth, with the Fermi level at the conduction-band bottom, the formation energies, in the order in which the acceptors would pin it, are 0.46 eV for the Ga vacancy (3−), 0.31 eV for Ga on Sb (2−), 0.83 eV for the Ga vacancy (2−, spin 1/2), 2.36 eV for the Sb vacancy (4−, spin 1/2), 2.07 eV for the Sb vacancy (3−), 0.94 eV for Ga on Sb (−, spin 1/2), 4.50 eV for interstitial Sb (4−, spin 1/2), 3.47 eV for interstitial Sb (3−), 2.33 eV for the Sb vacancy (2−, spin 1/2), 3.82 eV for interstitial Sb (2−, spin 1/2), 2.43 eV for the Sb vacancy (−) and 3.01 eV for interstitial Sb (−). Where a defect costs more at a greater charge, by these energies it never takes that charge with the Fermi level in the gap. Around the Ga vacancy (3−), its 4 nearest Sb (at first 2.64 Å away) move about 0.3 Å inwards.", "Interstitial Ga (3+) and interstitial Ga (2+) are left out, since each doesn't hold that charge here, and takes electrons from the valence band or from distant atoms. Whether a defect holds a charge was tested only in PBEsol or r²SCAN, so a state that is left out might be held with the Fermi level between r²SCAN's band edge and HSE06's. The p-type limit lies beyond r²SCAN's own band edge, so such a state could pin the Fermi level sooner. A hole or an electron in a wide orbital that is made of a band's own states is taken to move with that band's edge from r²SCAN to HSE06. The formation energies above include that change, which is 0.27 eV for the Sb vacancy (3+), 0.13 eV for the Sb vacancy (2+, spin 1/2), 0.13 eV for the Sb vacancy (2−, spin 1/2), 0.13 eV for the Ga vacancy (2−, spin 1/2), 0.13 eV for interstitial Sb (2−, spin 1/2), 0.20 eV for interstitial Sb (4−, spin 1/2) and 0.13 eV for Ga on Sb (−, spin 1/2). Far inside a band, a charge state that wasn't calculated can form first. So may one that the defect doesn't hold at the band's edge. Such a limit can therefore be too hopeful, by up to about 1 eV.", "The remaining notes are on the crystal's structure and ground state.", "The crystal lies 12 meV per atom above another structure of this formula, one from the Materials Project in space group F-43m.", "In r²SCAN+rVV10, a gap as narrow as this crystal's is often half the real one, or less."]}, "run_times": {"this_property": ["Our DFT code, r²SCAN single point, 2 runs (4 atoms): 6 s (108 k-points) and 9 s (486 k-points) on 4 vCPUs.", "Our DFT code, r²SCAN single point with band energies, 2 runs (4 atoms, 245 k-points): 7 s (bands at 15 k-points) and 12 s (bands at 112 k-points) on 4 vCPUs (Intel Xeon).", "Our DFT code, HSE06 single point with band energies (4 atoms, 196 k-points, bands at 2 k-points): 27 s on 16 vCPUs (AMD EPYC).", "Our DFT code, r²SCAN single point with band energies (4 atoms, 196 k-points, bands at 4 k-points): 6 s on 4 vCPUs (AMD EPYC).", "Our DFT code, r²SCAN DFPT Γ-point phonons, permittivity and Born charges with their ground state (4 atoms, 486 k-points, 1,568-point k-mesh for the density and further k-points of its own for the field's response): 68 s on 16 vCPUs (AMD EPYC).", "pydefect, finite-size charge corrections, 68 runs: 2 to 3 s each on 4 vCPUs, summing to 2.8 min.", "Its runs, timed or not, include those on the perfect crystal, and any on an element, but not those behind its hull of competing phases."]}}